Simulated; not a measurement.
{"formula": "TaNiP2", "space_group": "Pnma", "property": "electric field gradients and quadrupole couplings", "method": {"name": "r²SCAN", "program": "our DFT code", "known_error": "In our tests on 74 crystals, 83 quadrupole couplings of various elements lay typically 10% from the measured ones, and within 25% four times in five, though small ones can be far off."}, "notes": ["The gradients are for atoms at rest. Vzz is the tensor's principal value of largest size. A coupling is the size of eQVzz/h, for the isotope's tabulated quadrupole moment Q (Stone, IAEA, INDC(NDS)-0833, 2021). A site's number counts its element's sites in the structure's order.", "Spin–orbit coupling is left out, which can move the gradients at and beside Ta. In our tests it moved some heavy elements' by next to nothing, and Bi's in Bi₂Se₃ by over half.", "The gradient at Ni is less sure than the known error says. In our repeats of gradients over 0.3 × 10²¹ V/m² that passed our other checks, our DFT code's and VASP's sizes differed by over a quarter at 17 of 48 sites of Ni and 12 of 44 of Ir, against 4% of all others."], "caution": "Some of these results are doubtful; see the notes after them.", "values": {"sites": {"Ta": {"Vzz_1e21_V_per_m2": -4.69, "asymmetry": 0.89, "isotope": "181Ta", "quadrupole_coupling_size_MHz": 359, "highest_NQR_line_MHz": 70.5}, "Ni": {"Vzz_1e21_V_per_m2": -2.67, "asymmetry": 0.45, "Vzz_axis": "towards a neighbouring P", "isotope": "61Ni", "quadrupole_coupling_size_MHz": 10.5, "highest_NQR_line_MHz": 5.41}, "P1": {"Vzz_1e21_V_per_m2": 3.45, "asymmetry": 0.15}, "P2": {"Vzz_1e21_V_per_m2": 5.13, "asymmetry": 0.8}}}, "structure": {"cell": {"a": 5.401, "b": 3.327, "c": 12.148}, "sites": [["Ta", "4c", 0.0136, 0.25, 0.1702], ["Ni", "4c", 0.0207, 0.25, 0.414], ["P", "4c", 0.1397, 0.25, 0.6904], ["P", "4c", 0.1934, 0.25, 0.9642]], "relaxed_in": "r²SCAN", "starting_structure": "a calculated one from the Materials Project"}, "ground_state": {"method": "r²SCAN", "program": "our DFT code", "energy_above_hull_meV_per_atom": 8, "magnetic_order": "none"}, "notes_on_the_results": {"notes": ["By Löwdin's projections, Ni's d orbitals hold 8.85 electrons, and dxy + dx²−y² − (dxz + dyz)/2 − dz² is −0.10, with z along the axis of Vzz. These counts move charge from anions to cations, so they compare only between sites with like neighbours, and to about 0.03 electron. A positive imbalance makes Vzz more positive, but uneven p orbitals, which aren't counted, often outweigh it.", "At Ta, P1 and P2, a coarser mesh of k-points may change the gradient by up to a quarter, or by 0.04 × 10²¹ V/m² where it is small.", "Where the asymmetry is near 1, Vzz's sign and axis say little."]}, "run_times": {"this_property": ["Our DFT code, r²SCAN single point with electric field gradients, 2 runs (16 atoms): 8 s (396 k-points) and 14 s (864 k-points) on 16 vCPUs (AMD EPYC).", "Our DFT code, r²SCAN single point (16 atoms, 396 k-points): 15 s on 16 vCPUs (AMD EPYC).", "Together these used 9.9 vCPU-minutes."]}}